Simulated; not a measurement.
{"formula": "NaVS2", "space_group": "R-3m", "property": "phonon spectrum", "method": {"name": "harmonic phonons by finite displacements in r²SCAN", "program": "The DFT code for the forces and phonopy 4.13 for the interpolation, with our own scripts for the force constants and sums", "known_error": "In our tests on crystals that r²SCAN makes magnetic metals, the highest optical frequency at Γ, without any longitudinal shift, was typically 4% from the measured one and at worst 19% (12 crystals), but it gave a stable ferromagnet (hcp Co) a large imaginary mode in two programs."}, "notes": ["The force constants are from frozen waves at 6 distinct wavevectors, on a superlattice that is at least 7 Å across.", "Its magnetic state has less symmetry than its space group, as has any distortion that comes with it, which can split modes, and where it makes two kinds of one named point, the softer is listed.", "The electrons are smeared by 0.15 eV, which weakens any anomaly that comes from the Fermi surface.", "On a superlattice under 10 Å across the displacements may be off by 5% or more, since it has few of the long waves on which they rest.", "The sums over the modes are given whether or not the crystal survives to each temperature, and leave out anharmonicity, thermal expansion, the electrons' part and the spins' part.", "The k-points can move a metal's low modes far: in our tests a denser mesh raised one by half in one metal, and made a large imaginary one real in another.", "An instability that the Fermi surface causes between the calculated wavevectors could be missed, as could a weak one to a uniform strain.", "The Debye temperature is that of a Debye spectrum with the same mean frequency, and can lie far from the usual one, which rests on the sound waves.", "The dispersion's lines are in the reciprocal axes of the conventional cell, and run from Γ up to the wave that doubles the primitive cell. A point with * is interpolated, which is least sure for the lowest branches, and can make a real mode imaginary. On a superlattice under 10 Å across, a low mode with * can be off by half or more, as one was in our test of HfVGe. The moments make some equivalent directions unlike. Each line is only one of those, and its indices don't say which.", "Wavevectors q are in the reciprocal axes of the conventional cell.", "The remaining notes are on the crystal's structure and ground state.", "Without a U, r²SCAN can turn an insulating sulfide or selenide with moments into a metal, as r²SCAN did GaV₄S₈ in our tests, though most such metals had no gap in HSE06 either.", "r²SCAN can give a metal moments that are too large, or that the real one lacks, and can choose the wrong order."], "caution": "Some of these results are doubtful; see the notes after them.", "structure": {"cell": {"a": 3.577, "c": 19.586}, "sites": [["Na", "3a", 0, 0, 0], ["V", "3b", 0, 0, 0.5], ["S", "6c", 0, 0, 0.2355]], "relaxed_in": "r²SCAN", "starting_structure": "a calculated one from the Materials Project"}, "values": {"has_imaginary_modes": false, "highest_frequency_cm-1": 368, "optical_frequencies_at_gamma_cm-1": [146, 148, 213, 230, 233, 238, 246, 317, 347], "frequencies_at_zone_boundary_cm-1": {"q = (0, 0, 3/2)": [64, 64, 107, 125, 127, 186, 235, 237, 241, 245, 306, 368], "q = (0, 1/2, 1)": [94, 110, 135, 161, 180, 218, 219, 244, 266, 288, 294, 315], "q = (1/2, 0, 1/2)": [118, 136, 137, 155, 167, 193, 231, 259, 260, 285, 300, 306]}, "dispersion_cm-1": {"(ζ, 0, 0)": {"ζ = 0": [0, 0, 0, 146, 148, 213, 230, 233, 238, 246, 317, 347], "ζ = 3/8*": [113, 127, 134, 145, 168, 195, 231, 257, 259, 288, 289, 312], "ζ = 3/4*": [90, 103, 115, 143, 176, 197, 220, 250, 257, 268, 304, 321], "ζ = 9/8*": [61, 71, 104, 131, 144, 194, 232, 238, 248, 254, 306, 352], "ζ = 3/2": [94, 110, 135, 161, 180, 218, 219, 244, 266, 288, 294, 315]}, "(ζ, ζ, 0)": {"ζ = 0": [0, 0, 0, 146, 148, 213, 230, 233, 238, 246, 317, 347], "ζ = 1/6*": [94, 114, 145, 149, 166, 185, 227, 243, 255, 275, 308, 317], "ζ = 1/4*": [123, 142, 152, 164, 180, 198, 218, 247, 258, 282, 302, 307], "ζ = 1/3*": [132, 134, 158, 167, 187, 192, 230, 248, 267, 274, 298, 307], "ζ = 1/2": [94, 110, 135, 161, 180, 218, 219, 244, 266, 288, 294, 315]}, "(0, 0, ζ)": {"ζ = 0": [0, 0, 0, 146, 148, 213, 230, 233, 238, 246, 317, 347], "ζ = 3/8*": [22, 22, 36, 143, 145, 211, 231, 235, 238, 246, 314, 352], "ζ = 3/4*": [42, 42, 69, 137, 138, 203, 232, 237, 238, 246, 309, 360], "ζ = 9/8*": [57, 58, 96, 129, 130, 192, 234, 237, 240, 245, 306, 366], "ζ = 3/2": [64, 64, 107, 125, 127, 186, 235, 237, 241, 245, 306, 368]}}, "density_of_states": {"bin_width_cm-1": 20, "percent_of_modes": [0, 0, 1, 1, 3, 7, 10, 10, 8, 7, 3, 10, 11, 9, 8, 9, 2, 1, 0]}, "mean_frequency_cm-1": 208, "mean_frequency_by_element_cm-1": {"Na": 170, "V": 186, "S": 238}, "debye_temperature_of_the_mean_frequency_K": 399, "widest_gap_cm-1": 0, "zero_point_energy_meV_per_atom": 38.7, "vibrational_free_energy_meV_per_atom": {"50 K": 39, "100 K": 36, "200 K": 22, "298 K": -2, "600 K": -117, "1000 K": -329}, "vibrational_entropy_J_per_K_mol_atoms": {"50 K": 1.5, "100 K": 7.2, "200 K": 19.1, "298 K": 27.7, "600 K": 44.3, "1000 K": 56.9}, "isochoric_heat_capacity_J_per_K_mol_atoms": {"50 K": 4.2, "100 K": 12.8, "200 K": 20.5, "298 K": 22.8, "600 K": 24.4, "1000 K": 24.7}, "isochoric_specific_heat_at_298_K_J_per_g_K": 0.66, "mean_on_site_force_constant_N_per_m": {"Na": 41, "V": 123, "S": 115}, "rms_displacement_along_one_axis_at_298_K_Å": {"Na": 0.119, "V": 0.09, "S": 0.087}, "rms_displacement_along_one_axis_at_0_K_Å": {"Na": 0.068, "V": 0.047, "S": 0.051}, "rms_displacement_by_axis_at_298_K_Å": {"Na": {"c": 0.114, "perpendicular to c": 0.121}, "V": {"c": 0.091, "perpendicular to c": 0.09}, "S": {"c": 0.088, "perpendicular to c": 0.086}}}, "ground_state": {"method": "r²SCAN", "program": "dft", "energy_above_hull_meV_per_atom": 0, "magnetic_order": "ferromagnetic", "kind_of_order_is_decided_in_this_method": false}, "notes_on_the_results": {"notes": ["The zone's boundary is listed only where a wave doubles the cell. The softest mode there has 51% of its kinetic energy on V and 49% on S, and moves the atoms mostly perpendicular to c. V moves furthest.", "The spectrum has no gap wider than 6 cm⁻¹.", "It's calculated as a metal, without LO–TO splitting, so if the real crystal has a gap, the top of each band of modes may be too low.", "The forces are those of its calculated ferromagnetic order at 0 K.", "The remaining notes are on the crystal's structure and ground state.", "The magnetic order is undecided, since the lowest states are too close to rank with confidence.", "A distortion to a lower symmetry strains the crystal by up to 1.5%, which is averaged out in the structure that is given."]}, "run_times": {"this_property": ["r²SCAN single point, 43 runs (spin-polarised): from 22 s (4 atoms, 2,048 k-points) to 2.4 min (8 atoms, 1,024 k-points) on 16 vCPUs, summing to 58 min.", "phonopy, phonon spectrum and thermal properties from given force constants (4 atoms): 2 s on 4 vCPUs (AMD EPYC).", "phonopy, phonon density of states from given force constants (4 atoms): 2 s on 4 vCPUs (AMD EPYC).", "phonopy, phonon dispersion from given force constants (4 atoms): 2 s on 4 vCPUs (AMD EPYC).", "Together these used 15 vCPU-hours."]}}